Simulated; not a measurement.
{"material": "amorphous Ni₇₄B₂₀Si₆", "nominal_atomic_percent": {"B": 20.0, "Ni": 74.0, "Si": 6.0}, "how_its_cells_were_made": "The learned potential PET-MAD-S 1.6 cooled 6 melts of about 100 atoms (starting temperature 2200 to 2500 K) at 61 to 69 K/ps, with its pressure corrected to DFT's, to 45% of their starting temperature, and then to 300 K in a few ps. VASP, in r²SCAN at one k-point, with collinear spin from a ferromagnetic start, then relaxed each glass's atoms and volume at 0 K. So fast a quench leaves more disorder than a real glass has, and the composition may really crystallise or unmix.", "cell": "Number 4 of 6. One cell's values scatter about the glass's.", "atoms_in_the_cell": {"B": 20, "Ni": 74, "Si": 6}, "structure": {"method": "A learned potential's quench, relaxed in r²SCAN by VASP.", "cubic_cell_side_angstrom": 9.9, "positions_angstrom": {"B": [[5.02, 3.82, 5.08], [2.71, 3.85, 2.36], [1.11, 0.59, 3.87], [8.27, 6.89, 2.9], [9.66, 3.21, 2.91], [4.31, 3.87, 9.77], [7.23, 5.61, 9.88], [2.37, 2.91, 6.0], [6.88, 2.95, 8.14], [5.86, 9.49, 4.17], [8.09, 0.44, 1.08], [1.21, 4.14, 9.31], [4.78, 8.53, 0.52], [6.66, 9.19, 7.06], [0.62, 5.08, 5.31], [4.63, 5.78, 7.72], [0.58, 9.57, 6.63], [9.76, 7.72, 0.37], [4.08, 0.36, 3.97], [8.72, 2.21, 5.81]], "Ni": [[4.81, 2.0, 9.66], [6.34, 3.99, 3.68], [8.21, 8.41, 1.48], [4.62, 4.11, 1.84], [2.1, 6.52, 5.32], [2.96, 5.0, 8.74], [7.17, 0.51, 5.51], [1.69, 8.36, 0.77], [2.53, 8.99, 6.75], [6.44, 7.54, 0.37], [5.1, 9.0, 8.48], [7.88, 1.8, 9.5], [4.33, 5.66, 3.98], [7.28, 0.47, 2.9], [0.6, 3.11, 4.85], [2.57, 1.05, 5.0], [6.69, 2.94, 6.06], [2.77, 2.71, 8.09], [4.8, 9.83, 5.98], [1.17, 8.69, 4.71], [9.05, 4.4, 9.42], [0.36, 7.32, 2.55], [0.95, 6.18, 9.51], [3.88, 1.78, 2.23], [1.64, 5.06, 3.49], [2.67, 5.58, 1.27], [6.46, 3.74, 0.05], [7.19, 6.07, 4.26], [0.64, 4.2, 1.41], [8.64, 8.47, 6.53], [5.06, 3.8, 7.9], [8.89, 0.68, 7.49], [4.28, 2.3, 6.22], [8.46, 6.93, 8.86], [1.11, 4.11, 7.14], [4.15, 7.23, 6.51], [6.49, 5.67, 1.92], [4.42, 7.09, 1.79], [1.52, 2.23, 2.78], [1.69, 0.41, 8.59], [9.36, 1.9, 1.48], [3.44, 7.4, 9.3], [8.6, 4.44, 5.66], [7.57, 9.16, 8.81], [0.02, 9.74, 2.51], [9.62, 9.78, 9.89], [3.34, 3.3, 4.16], [0.96, 1.7, 6.78], [7.27, 4.91, 7.95], [0.48, 2.34, 9.22], [8.33, 8.54, 4.07], [9.49, 0.56, 5.04], [5.51, 1.72, 4.16], [6.16, 1.17, 7.74], [6.29, 7.98, 5.5], [9.6, 6.78, 4.86], [4.91, 9.51, 2.34], [2.52, 9.59, 2.8], [6.2, 0.22, 0.57], [8.8, 6.06, 1.17], [6.35, 7.83, 3.01], [9.18, 5.03, 3.38], [3.56, 0.09, 0.27], [3.42, 4.69, 6.24], [5.77, 5.37, 6.05], [0.01, 6.13, 7.11], [2.59, 3.04, 0.56], [8.76, 3.0, 7.55], [8.01, 3.76, 1.78], [6.21, 7.09, 7.85], [0.53, 8.28, 8.2], [5.1, 5.68, 9.69], [8.16, 2.45, 3.94], [4.06, 8.22, 4.3]], "Si": [[6.18, 2.28, 1.91], [3.79, 0.75, 7.88], [7.81, 6.44, 6.38], [1.55, 0.88, 0.96], [2.52, 7.17, 3.03], [2.15, 6.79, 7.54]]}}, "density": {"method": "The volume that VASP's r²SCAN gave after the learned potential's quench.", "known_error": "Against 31 measured amorphous metals it was 3% high on average, and its root-mean-square error in a change was 9%.", "g_per_cm3": 8.09}}